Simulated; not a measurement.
{"fragment": "BHOH", "formula": "BH2O", "face": "Ru(0001)", "about": "Part of a network of reactions for the thermal atomic layer deposition of Ru on itself. The slab was cut from the crystal at rev-vdW-DF2's lattice (a = 2.711, c = 4.276 Å), and is 6.4 Å thick, with its lowest 50% of atoms held. In rev-vdW-DF2's tests of this slab with Cl, CO and an adatom, a finer k-mesh than the energies' moved an energy of adsorption by up to 0.01 eV (0.5%), a wider cell (where the site was the same) by 0.01 eV (0.6%), and more held layers by 0.07 eV (3.3%), where the percentages are of those energies' mean size.", "method": "Plane-wave PAW DFT. rev-vdW-DF2 made the structures and vibrations, from starts that learned potentials proposed, and r²SCAN+rVV10, optB88-vdW and RPBE are single points on those structures. optB88-vdW is close kin to rev-vdW-DF2, so their agreement shows little, and RPBE has no dispersion, so it binds large fragments too weakly. A star marks what is adsorbed. Each fragment is alone in its cell on a clean face, where a film that grows is crowded and rough. Energies are electronic, with no zero-point energy unless they say so. The slab is Ru64, with its lowest 32 atoms held, in a cell of 1.02 nm² by 22.5 Å, with a dipole correction. Its k-mesh is 2×2 shifted for structures and 3×3 shifted for energies, which are extrapolated from a Gaussian smearing of 0.2 eV. Each energy had a search for lower electronic states. rev-vdW-DF2's also tested for a magnet, and the other methods have spin only where it found one. Free molecules and solids were relaxed in rev-vdW-DF2 too, in cells and meshes of their own, and each method has one cutoff for them and the slab. Atoms count as bonded within 1.22 times the sum of their covalent radii plus 0.1 Å, and hollows of different stacking aren't told apart. Wavenumbers are with the slab held still, so by the reduced mass the stretch of a bond to one of its atoms is too low, by up to about half where that atom is much the lighter.", "search": "The learned potential PET-MAD relaxed 40 starts, which were made by docking it at random sites. It then tried 16 changes to the lowest. Another learned potential relaxed 96 more starts. DFT relaxed 2 of the proposed structures.", "known_errors": ["Against 9 binding energies of H, O and small molecules on Ru, Rh and Ir, derived from measurements, the mean absolute error was 0.33 eV (29% of the mean size) in rev-vdW-DF2, 0.49 (43%) in r²SCAN+rVV10, 0.33 (29%) in optB88-vdW and 0.29 (25%) in RPBE. In rev-vdW-DF2, all of them were too strong. RPBE's error is mostly that of NH₃ and two alkanes, which it binds too weakly or not at all. In rev-vdW-DF2, 7 differences between them of over 0.2 eV (0.61 on average) were 25% off, and 100% had the right sign. So rev-vdW-DF2 missed our pass mark (0.2 eV and 25%, with differences under 50% off and 85% right in sign). Trends between faces are barely tested. No measured case had a halogen, a precursor or a large ligand, or was on Mo or a compound.", "A random 75 early fragments were searched again, about three times as hard and from another seed. In rev-vdW-DF2 that found a state over 0.1 eV lower (3% of a mean formation energy) in 6 of them, by at most 0.8 eV. The larger ones among them had had about 50 to 65 starts on PET-MAD, where later ones have 112."], "first_starts_that_became_something_else_on_PET-MAD": {"BOH* + H*": 24}, "formation_energy_eV": {"reaction": "BH3(g) + H2O(g) → BHOH* + 1.5 H2(g)", "rev-vdW-DF2": -3.16, "r²SCAN+rVV10": -3.38, "optB88-vdW": -3.02, "RPBE": -2.5, "range": "0.88 eV, 29% of their mean size (0.36 eV without RPBE)", "signs": "agree"}, "in_rev-vdW-DF2": {"bonded": "B to 3 Ru; H to 1 Ru", "bonds_to_the_slab_Å": {"B1–Ru(s)": [2.09, 2.25, 2.31], "H2–Ru(s)": [1.67]}, "own_bonds_Å": {"B1–O3": 1.36, "O3–H4": 0.97}, "bader_charge_e": -0.05, "bader_charges_e": {"B1": 0.92, "H2": -0.21, "O3": -1.35, "H4": 0.58}, "work_function_eV": {"clean": 5.3, "with_it": 5.18}, "d_band_centre_of_the_bonded_atoms_when_clean_eV": -1.46, "largest_move_of_a_slab_atom_Å": 0.08, "wavenumbers_cm-1": "97 127 167 295 332 360 435 771 937 1253 1881 3676", "poses_and_their_eV_above_it_on_the_structures_mesh": [["B to 3 Ru; H to 1 Ru", 0.0], ["B to 3 Ru; H to 1 Ru", 0.06]], "structure_Å": "B1 0.00 0.00 1.57; H2 -0.04 1.52 1.73; O3 -0.06 -0.36 2.88; H4 0.00 -1.32 3.03; Ru(s) -1.45 -0.96 0.04; Ru(s) 1.35 -0.96 0.05; Ru(s) -0.05 1.45 0.07"}, "run_times": ["a search for a fragment's poses with the learned potential PET-MAD (68 atoms): 198 s on 16 vCPUs (AMD EPYC).", "relaxations with a learned potential, and not DFT (68 atoms): 11 s on one shared H100.", "rev-vdW-DF2 relaxation of a slab, 3 runs (64 to 68 atoms): 29 to 72 s each on 16 vCPUs (AMD EPYC).", "rev-vdW-DF2 single point on a slab, with a search for lower electronic states, 3 runs (64 to 68 atoms): 16 to 310 s each on 16 vCPUs (AMD EPYC).", "r²SCAN+rVV10 single point on a slab, with a search for lower electronic states, 2 runs (64 to 68 atoms): 130 to 230 s each on 16 vCPUs (AMD EPYC).", "optB88-vdW single point on a slab, with a search for lower electronic states, 2 runs (64 to 68 atoms): 32 to 104 s each on 16 vCPUs (AMD EPYC, Intel Xeon).", "RPBE single point on a slab, with a search for lower electronic states, 2 runs (64 to 68 atoms): 24 to 141 s each on 16 vCPUs (AMD EPYC, Intel Xeon).", "rev-vdW-DF2 force constants of an adsorbate by finite differences in the DFT code (68 atoms): 325 s on 16 vCPUs (AMD EPYC)."]}